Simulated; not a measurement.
{"formula": "Fr2NpO2Br4", "space_group": "P2_1/c", "property": "refractive index and optical absorption", "method": {"name": "r²SCAN+rVV10 by independent particles, moved to HSE06's gap, without excitons, local fields, phonons or spin–orbit coupling", "program": "dft", "known_error": "We have no test on magnets, and in our tests on 54 other crystals with direct gaps over 1.2 eV, it missed the refractive index measured below the gap by 3% on average."}, "notes": ["Spin–orbit coupling, which is left out, splits a partly filled f shell, and may change the gap and this spectrum markedly.", "The onsets share the error of HSE06's gap. We have no test on such magnets, and in our tests on four magnetic dioxides of actinides HSE06 missed the measured gap by 0.3 eV on average.", "Coordinates of k are in the reciprocal axes of the conventional cell.", "The remaining notes are on the crystal's structure and ground state.", "Nearly all the compounds of Fr from which the hull is built are copies of like elements' compounds, so a missing competing phase is likelier than usual.", "A partly filled 5f shell has several states in r²SCAN, and a calculation can end in one that is up to 0.1 eV per atom above the lowest, with another gap and another ranking of the magnetic orders.", "The ground state's moments on neptunium are the spins alone, without the orbital moments that spin–orbit coupling brings. The real moments on neptunium, and their order, may be quite different, or they may vanish.", "r²SCAN puts the filled 5f levels of neptunium too high and the empty ones too low, so the real gap may be much wider than r²SCAN's, as it was by 1.5 to 2 eV in our tests of three dioxides.", "With spin–orbit coupling a gap in r²SCAN+rVV10 is usually too narrow, so it needn't be nearer the real one than the gap without.", "r²SCAN+rVV10 can choose the wrong magnetic order, or give one to a crystal that really has none."], "caution": "Some of these results are doubtful; see the notes after them.", "structure": {"cell": {"a": 6.491, "b": 9.702, "c": 9.958, "beta": 104.33}, "sites": [["Fr", "4e", 0.3271, 0.1153, 0.6627], ["Np", "2a", 0, 0, 0], ["O", "4e", 0.2061, 0.1006, 0.9645], ["Br", "4e", 0.1521, 0.0592, 0.2828], ["Br", "4e", 0.2558, 0.7362, 0.5256]], "relaxed_in": "r²SCAN+rVV10", "starting_structure": "a guess, made by putting other elements into another crystal's structure, with its cell estimated from like compounds, by learned potentials and a fit to DFT's volumes"}, "values": {"refractive_index_at_long_wavelengths": 1.81, "electronic_permittivity": 3.28, "refractive_index_at_589_nm": 1.87, "refractive_index_at_589_nm_by_polarisation": {"at 17° from a": 1.83, "along b": 1.89, "at 31° from c": 1.9}, "birefringence_at_long_wavelengths": 0.044, "birefringence_at_589_nm": 0.074, "abbe_number": 14, "onset_of_direct_absorption_at_1_per_μm_eV": 3.12, "onset_above_band_gap_eV": 0.36, "onset_of_direct_absorption_at_10_per_μm_eV": 3.18, "direct_absorption_at_589_nm_per_μm": 0, "efficiency_of_an_ideal_solar_cell_0.5_μm_thick_by_direct_absorption_percent": 2.9}, "ground_state": {"method": "r²SCAN+rVV10", "program": "dft", "energy_above_hull_meV_per_atom": 0, "magnetic_order": "antiferromagnetic", "kind_of_order_is_decided_in_this_method": false}, "notes_on_the_results": {"notes": ["Every transition is moved up by 1.39 eV, which makes the least direct gap 2.77 eV, as in HSE06. That is also its band gap, to within 0.02 eV.", "The transition across r²SCAN+rVV10's least direct gap, at the zone-boundary point k = (0, 0.5, 0.5), is forbidden or nearly so: its Kane energy 2|p|²/m is under 0.01 eV. No transition at that point up to 3.0 eV higher has a mean Kane energy of 1 eV.", "Direct absorption that is under 1 per μm, but can still matter in a thick piece, begins at the least direct gap of 2.77 eV.", "The polarisations' onsets lie close together: their spread, from where one reaches 1 per μm to where all do, is 0.03 eV.", "Up to 10 eV, the mean ε₂, smoothed by 0.1 eV, has 7 peaks, of which the lowest in energy and the most prominent are 0.93 at 3.2 eV, 2.1 at 3.8 eV, 1.7 at 4.9 eV and 1.7 at 7.5 eV.", "Sunlight (AM1.5G) offers 3.5 mA/cm² above the band gap of 2.76 eV, of which a film 500 nm thick on a mirror, with no reflection at its front, absorbs 1.3. With only the radiative loss of a perfect absorber with that gap, a film's efficiency would be 2.9%. That is as uncertain as the absorption near the edge.", "The shift exceeds the gap that it corrects, so the strength of the absorption near the edge is uncertain. Where that absorption is strong, the index is uncertain too, even at long wavelengths. In a magnet one shift for all transitions is crude, and those within an ion's own shell, which colour many such crystals, are missing. With Np, spin–orbit coupling could lower the edge by anything from almost nothing to about 1.2 eV, and no value from this spectrum is corrected for that. If p, d or f levels of Np form a band edge, spin–orbit coupling mixes them, which can brighten a weak or forbidden transition, though not one that parity forbids. r²SCAN+rVV10 misplaces the f levels of Np, so the transitions from or to them are unreliable.", "The remaining notes are on the crystal's structure and ground state.", "The magnetic order is undecided, since the lowest states are too close to rank with confidence."]}, "run_times": {"this_property": ["HSE06 single point with band energies, 2 runs (18 atoms, 6 k-points, bands at 6 k-points, spin-polarised): 9.6 to 12 min each on 32 vCPUs (Intel Xeon).", "PBEsol+U single point, 2 runs (18 atoms, 6 k-points, spin-polarised): 35 to 43 s each on 4 vCPUs (Intel Xeon).", "PBEsol+U search for the lowest filling of the orbitals (18 atoms, 6 k-points, spin-polarised, light settings): 1.8 min on 4 vCPUs (Intel Xeon).", "r²SCAN+rVV10 single point with independent-particle optics, 2 runs (18 atoms, 60 k-points, spin-polarised): 3.2 min (1 k-point for the optics, 54 empty bands) and 40 min (128 empty bands, k·p interpolation between the k-points) on 16 vCPUs (Intel Xeon).", "Together these used 23 vCPU-hours."]}}